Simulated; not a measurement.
{"formula": "Pd12Cu6Bi", "space_group": "R-3", "property": "electric field gradients and quadrupole couplings", "method": {"name": "r²SCAN", "program": "our DFT code", "known_error": "In our tests on 74 crystals, 83 quadrupole couplings of various elements lay typically 10% from the measured ones, and within 25% four times in five, though small ones can be far off."}, "notes": ["The gradients are for atoms at rest. Vzz is the tensor's principal value of largest size. A coupling is the size of eQVzz/h, for the isotope's tabulated quadrupole moment Q (Stone, IAEA, INDC(NDS)-0833, 2021, and for Bi arXiv:2503.19488). A site's number counts its element's sites in the structure's order. The gradients are calculated with harder PAW data than usual, which can change the gradients at elements other than Bi by about a tenth.", "Spin–orbit coupling is left out, which can move the gradients at and beside Bi. In our tests it moved some heavy elements' by next to nothing, and Bi's in Bi₂Se₃ by over half."], "caution": "Some of these results are doubtful; see the notes after them.", "structure": {"cell": {"a": 11.88, "c": 6.725}, "sites": [["Pd", "18f", 0.011, 0.1427, 0.6595], ["Pd", "18f", 0.0629, 0.5591, 0.6724], ["Cu", "18f", 0.0332, 0.2798, 0.3282], ["Bi", "3a", 0, 0, 0]], "relaxed_in": "r²SCAN", "starting_structure": "a calculated one from the Alexandria database"}, "values": {"sites": {"Pd1": {"Vzz_1e21_V_per_m2": 3.92, "asymmetry": 0.95, "isotope": "105Pd", "quadrupole_coupling_size_MHz": 62.6, "highest_NQR_line_MHz": 16.7}, "Pd2": {"Vzz_1e21_V_per_m2": 3.52, "asymmetry": 0.65, "isotope": "105Pd", "quadrupole_coupling_size_MHz": 56.2, "highest_NQR_line_MHz": 15.8}, "Cu": {"Vzz_1e21_V_per_m2": 0.62, "asymmetry": 0.68, "isotope": "63Cu", "quadrupole_coupling_size_MHz": 3.31, "highest_NQR_line_MHz": 1.78}, "Bi": {"Vzz_1e21_V_per_m2": 7.76, "asymmetry": 0.0, "Vzz_axis": "along c", "isotope": "209Bi", "quadrupole_coupling_size_MHz": 79.1, "highest_NQR_line_MHz": 13.2}}}, "ground_state": {"method": "r²SCAN", "program": "our DFT code", "energy_above_hull_meV_per_atom": 42, "magnetic_order": "none"}, "notes_on_the_results": {"notes": ["By Löwdin's projections, Bi's p orbital along the axis of Vzz holds 1.01 electrons, and the two across it 1.04 each on average. These counts move charge from anions to cations, so they compare only between sites with like neighbours, and to about 0.03 electron. In our tests an imbalance of under 0.2 electron followed the gradient poorly.", "The gradient at Pd1 and Pd2 is what is left of large parts that cancel. In our repeats of gradients over 0.3 × 10²¹ V/m² that passed our other checks, our DFT code's and VASP's sizes differed by over a quarter at 3 of 36 sites of Pd and 12 of 55 of Pt.", "At Pd1, Pd2 and Cu, a coarser mesh of k-points may change the gradient by up to a quarter, or by 0.04 × 10²¹ V/m² where it is small.", "Where the asymmetry is near 1, Vzz's sign and axis say little."]}, "run_times": {"this_property": ["Our DFT code, r²SCAN single point with electric field gradients, 2 runs (19 atoms, 800 eV cutoff): 98 s (392 k-points) and 2.1 min (756 k-points) on 16 vCPUs (Intel Xeon).", "Our DFT code, r²SCAN single point (19 atoms, 392 k-points): 22 s on 16 vCPUs (AMD EPYC).", "Together these used 66 vCPU-minutes."]}}